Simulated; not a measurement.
{"formula": "Nd2NiB10", "space_group": "Pbam", "property": "plasma frequency and Fermi velocity", "method": {"name": "r²SCAN", "program": "Our DFT code and BoltzTraP2 26.3.1", "known_error": "In our tests on 28 metals, its plasma frequencies missed the measured ones by 13% in the median and were mostly too high, most of all in the magnets Fe and FeSn, at 1.7 and 2.6 times the measured."}, "notes": ["BoltzTraP2 interpolated the bands from 6511 irreducible k-points. The sums over the Fermi surface are at 300 K, without spin–orbit coupling. The plasma frequency is Drude's, unscreened. All electrons are taken to have one mean free path λ, which isn't calculated. Correlations that make electrons heavier are left out.", "The remaining notes are on the crystal's structure and ground state.", "Nd is calculated as trivalent, with its 4f electrons held in the core, so their moment and levels are left out. Its PAW file is pslibrary's, regenerated with an added f projector that was set by agreement with VASP."], "structure": {"cell": {"a": 5.622, "b": 11.205, "c": 4.192}, "sites": [["Nd", "4g", 0.1888, 0.3632, 0], ["Ni", "2b", 0, 0, 0.5], ["B", "4h", 0.032, 0.1868, 0.5], ["B", "4h", 0.1269, 0.5413, 0.5], ["B", "4h", 0.1587, 0.6977, 0.5], ["B", "8i", 0.2003, 0.1138, 0.2001]], "relaxed_in": "r²SCAN", "starting_structure": "a calculated one from the Materials Project"}, "values": {"plasma_frequency_eV": 3.08, "rms_fermi_velocity_1e5_m_per_s": 4.75, "resistivity_times_mean_free_path_1e-16_ohm_m2": 26.8, "lowest_plasma_frequency_eV": 2.64, "highest_plasma_frequency_eV": 3.29, "resistivity_times_mean_free_path_along_best_axis_1e-16_ohm_m2": 23.3, "resistivity_times_mean_free_path_along_worst_axis_1e-16_ohm_m2": 34.6}, "ground_state": {"method": "r²SCAN", "program": "our DFT code", "energy_above_hull_meV_per_atom": 0, "magnetic_order_without_4f_moments": "none"}, "notes_on_the_results": {"notes": ["The plasma frequency is 3.29 eV along a, 3.27 along c and 2.64 along b, with a root mean square of 3.08. On their own k-mesh, these sums have 0.16 states per eV and atom at the Fermi level.", "The resistivity times λ is 23.3 × 10⁻¹⁶ Ω m² along c, 25.0 along a and 34.6 along b, with a harmonic mean of 26.8."]}, "run_times": {"this_property": ["Our DFT code, r²SCAN single point with band energies, 16 runs (26 atoms, 180 k-points): from 12 s (bands at 64 k-points) to 86 s (bands at 1,302 k-points) on 16 vCPUs (AMD EPYC), summing to 12 min.", "BoltzTraP2, band interpolation and Boltzmann transport, 5 runs (26 atoms): from 3 s (5 bands, 64 irreducible k-points) to 37 s (6 bands, 2,424 irreducible k-points) on 4 vCPUs (AMD EPYC), summing to 53 s.", "BoltzTraP2, band interpolation and Boltzmann transport (26 atoms, 6 bands, 6,511 irreducible k-points): 3.3 min on 32 vCPUs (AMD EPYC).", "Together these used 5.0 vCPU-hours."]}}